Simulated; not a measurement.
{"formula": "Tl2Mn3O8", "space_group": "C2/m", "property": "orbital make-up of the electronic states", "method": {"name": "r²SCAN+U (U = 1.7 eV on Mn), with Löwdin's projections of the states", "program": "our DFT code", "known_error": "In our tests on eleven compounds of Cr to Ni, VASP's U, which acts on other orbitals than our DFT code's, gave the d states 1 to 9 points more of the valence edge, in one made the lowest empty state another band's, and moved the d states' centre up by up to 0.4 eV and the anion's p down by up to 0.6 in the five where those were compared, while another choice of orbitals often changes a share by 10 to 60% of itself."}, "notes": ["Our DFT code projects the states on free atoms' orbitals, made orthogonal by Löwdin's method, and our own script averages over energy, so counts and shares are approximate.", "A shell's centre is the mean energy of the middle 80% of its filled states, over all its element's atoms, and its marks are the means around their 10% and 90% points. Its count includes its share of the bonds, so a formally empty shell has one too.", "What a shell has below the lowest energy that is counted, as in the 2s bands of N, O and F, is left out, so its count can be short.", "Energies are from the Fermi level, and states are counted down to −12 eV, or −17 for Tl 6s. A shell may have gaps between its marks, so its centre is a mean and needn't be a level. Weight in a distant band can pull a mark far out, and the centre too.", "The U lowers the filled states of the shell that it acts on and raises the empty ones, so these figures depend on its size.", "Densities of states are of both spins, and are converged to about 5%, except beside narrow peaks and in dips. Those at the Fermi level are averaged over about 0.1 eV, so beside a steep edge they take in its tail.", "The rest of the states lies in shells that aren't named, such as most elements' outer s, or in no orbital, as between the atoms. Most metals' empty p shells aren't projected on, so their neighbours' counts and shares take in part of that weight.", "These states are calculated without spin–orbit coupling, which would split Tl 6p.", "The remaining notes are on the crystal's structure and ground state.", "r²SCAN+U can choose the wrong magnetic order, or give one to a crystal that really has none."], "caution": "The crystal's structure or ground state is in some doubt; see the notes after the results.", "structure": {"cell": {"a": 10.849, "b": 6.079, "c": 5.027, "beta": 108.39}, "sites": [["Tl", "4i", 0.2823, 0, 0.8453], ["Mn", "2a", 0, 0, 0], ["Mn", "4h", 0, 0.2514, 0.5], ["O", "4i", 0.0957, 0, 0.3885], ["O", "4i", 0.4075, 0, 0.588], ["O", "8j", 0.1146, 0.2243, 0.8724]], "relaxed_in": "r²SCAN+U (U = 1.7 eV on Mn)", "starting_structure": "a calculated one from the Alexandria database"}, "values": {"filled_shells": {"Tl 6s": {"electrons_per_atom": 0.8, "centre_eV": -6.67, "lower_mark_eV": -7.9, "upper_mark_eV": -2.9}, "Tl 6p": {"electrons_per_atom": 0.7, "centre_eV": -4.78, "lower_mark_eV": -6.8, "upper_mark_eV": -2.5}, "Mn 3d": {"electrons_per_atom": 4.9, "centre_eV": -4.63, "lower_mark_eV": -6.7, "upper_mark_eV": -1.9}, "O 2p": {"electrons_per_atom": 5.0, "centre_eV": -4.15, "lower_mark_eV": -6.8, "upper_mark_eV": -2.1}}, "states_at_the_fermi_level_per_eV_per_atom": 0.096, "mean_states_per_eV_per_atom_in_ranges_from_the_fermi_level": {"−1.5 to 0 eV": 0.1, "−0.3 to 0 eV": 0.24, "0 to 0.3 eV": 0.063, "0 to 1.5 eV": 0.25}, "shares_at_the_fermi_level_percent": {"Mn 3d": 43, "O 2p": 37, "Tl 6s": 10, "Tl 6p": 2, "the rest": 8}, "states_at_the_fermi_level_per_eV_per_atom_of_its_element": {"Tl 6s": 0.062, "Tl 6p": 0.01, "Mn 3d": 0.18, "O 2p": 0.057}}, "ground_state": {"method": "r²SCAN+U", "program": "our DFT code", "energy_above_hull_meV_per_atom": 54, "magnetic_order": "antiferromagnetic", "kind_of_order_is_decided_in_this_method": false}, "notes_on_the_results": {"notes": ["Within 1.5 eV of the Fermi level the density of states, per eV and atom and averaged over about 0.1 eV, is highest (0.51) at +1.30 eV. Unaveraged, it is under 0.002, as in a gap or a very light band, from about −1.62 to −0.67 eV.", "The remaining notes are on the crystal's structure and ground state.", "Another structure of this formula, one from Alexandria in space group C2/m too, with much the same sites, lies 12 meV per atom below the crystal.", "The electrons with a U may settle in several states, and this is the lowest that a search found in this cell.", "The crystal comes out as a metal with its U, which suits insulators: a U favours moments, and an order of charges or orbitals that would open a gap can be missed."]}, "run_times": {"this_property": ["Our DFT code, r²SCAN+U single point with density of states (26 atoms, 168 k-points, 1,001-point k-mesh for the density of states, spin-polarised): 33 min on 16 vCPUs (Intel Xeon)."]}}